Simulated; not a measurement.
{"material": "amorphous Hf₀.₇Al₀.₃O₁.₈₅ on 4H-SiC", "family": "amorphous insulators on GaN and silicon carbide", "design": {"channel": "4H-SiC", "host": "Hf", "guest": "Al", "share": 0.3, "nitrogen": 0}, "what": "one cell of amorphous Hf₀.₇Al₀.₃O₁.₈₅", "formula": "Al12Hf28O74", "method": "Quenched from the melt with the learned potential PET-MAD, which also gave the vibrations, and relaxed with its cell in r²SCAN (our DFT code). The gap with vibrations is from one snapshot, so its difference from the gap at rest is noisy. A gap is at Γ. It passes over one filled level for every 20 anions, and up to as many empty ones that are spread over fewer than ten atoms. The optical permittivity is from r²SCAN in VASP.", "check_against_measurements": {"summary": "Barriers for holes were compared with 18 photoemission values from three groups, mostly of simple oxides on GaN. A change of insulator within one group's values was 0.63 eV off, against 1.03 eV for predicting no change, but among the metal oxides alone it was hardly better than predicting no change. Barriers for electrons failed the same check (1.6 eV off, no better than no change), and oxynitrides, the interface's own dipole and the other properties are unchecked.", "properties": {"barrier for holes": {"bar": "missed, with an error in a change of 0.63 eV, where 0.5 was allowed and predicting no change gives 1.03", "least_change_taken_as_resolved": "0.65 eV"}}, "failed": {"barrier for electrons": "an error in a change of 1.63 eV, against a bar of 0.50 and 1.60 for predicting no change"}}, "known_limit": "Against 12 measured cases on GaN and SiC, ten of this method's conduction edges were within about 0.8 eV, as often high as low. MgO's was about 3 eV too low, and that of an oxide of Al and Ti 1.5 eV too high. So a change in the barrier for electrons between insulators was no better than predicting none.", "caveats": ["By our own rule, a cell is partly crystallised if its cations' strongest Bragg peak is over half a perfect crystal's. Glassy ones have 0.15 to 0.4 of it, and some lie between.", "The hybrid's gaps of these glasses can miss those of real films by about 2 eV either way. Silica's is 9.9 eV against a measured 8.9 (Afanas'ev and Stesmans, 2000), and MgO's barriers on GaN are 2.3 eV for holes and 0.1 for electrons, against a measured 1.2 and 2.8 (Supardan and colleagues, 2019)."], "quench_ps": 13.8, "partly_crystallised": false, "density_g_cm3": 7.377, "optical_permittivity_zz": 3.629, "gap_ev": {"r2scan": 4.554, "hse06": 5.619, "dielectric_dependent_pbe0": 6.608, "dielectric_dependent_pbe0_with_vibrations": 6.356}, "cations": {"Al": {"anions_around": 4.667, "median_bond_angstrom": 1.821}, "Hf": {"anions_around": 6.143, "median_bond_angstrom": 2.101}}, "largest_force_left_ev_angstrom": 0.032, "structure_from_learned_potential": {"lattice_angstrom": [[11.328, 0.0, 0.0], [0.0, 11.328, 0.0], [0.0, 0.0, 11.328]], "sites_fractional": [["O", 0.1511, 0.259, 0.7849], ["Al", 0.4042, 0.114, 0.6431], ["O", 0.3275, 0.2748, 0.9456], ["O", 0.6177, 0.0397, 0.1487], ["Hf", 0.0448, 0.8204, 0.8235], ["O", 0.5589, 0.3338, 0.0868], ["Hf", 0.0308, 0.3477, 0.6697], ["O", 0.6948, 0.3704, 0.832], ["Hf", 0.3728, 0.5567, 0.1942], ["O", 0.3424, 0.9736, 0.3331], ["O", 0.4767, 0.4258, 0.3043], ["Hf", 0.5244, 0.5224, 0.4559], ["O", 0.6553, 0.206, 0.6343], ["Hf", 0.7813, 0.103, 0.6978], ["O", 0.5679, 0.5206, 0.631], ["O", 0.0372, 0.3069, 0.2768], ["Hf", 0.7026, 0.8027, 0.3435], ["Hf", 0.6445, 0.3685, 0.2585], ["O", 0.7848, 0.6274, 0.632], ["Hf", 0.9177, 0.5933, 0.7501], ["O", 0.8863, 0.783, 0.7549], ["O", 0.3047, 0.9642, 0.0784], ["O", 0.9208, 0.0966, 0.3276], ["O", 0.4753, 0.7168, 0.9051], ["O", 0.4674, 0.8172, 0.1121], ["Hf", 0.849, 0.7206, 0.0574], ["O", 0.7027, 0.7432, 0.1635], ["O", 0.7378, 0.4888, 0.173], ["Hf", 0.1229, 0.5866, 0.0281], ["O", 0.462, 0.9643, 0.6432], ["O", 0.2622, 0.0613, 0.6708], ["Hf", 0.5735, 0.347, 0.6919], ["O", 0.6473, 0.8406, 0.953], ["O", 0.8262, 0.3781, 0.0137], ["O", 0.9371, 0.5017, 0.3424], ["O", 0.6, 0.2041, 0.3282], ["O", 0.1741, 0.7887, 0.3352], ["Al", 0.5861, 0.7178, 0.046], ["Hf", 0.7438, 0.8054, 0.6459], ["O", 0.0566, 0.0187, 0.0454], ["O", 0.4599, 0.4555, 0.8173], ["Hf", 0.0337, 0.6587, 0.3038], ["Hf", 0.9129, 0.4121, 0.1817], ["O", 0.1269, 0.0144, 0.4772], ["Al", 0.18, 0.3314, 0.2141], ["Al", 0.9436, 0.0698, 0.9473], ["Hf", 0.0698, 0.1677, 0.3841], ["O", 0.5796, 0.7545, 0.6959], ["O", 0.9685, 0.658, 0.9246], ["O", 0.4685, 0.3542, 0.515], ["O", 0.4104, 0.1637, 0.19], ["Al", 0.8566, 0.3132, 0.8715], ["O", 0.546, 0.9062, 0.3505], ["O", 0.7999, 0.2814, 0.2438], ["Hf", 0.6999, 0.0029, 0.9946], ["Al", 0.4086, 0.2787, 0.0814], ["O", 0.3896, 0.6285, 0.3698], ["O", 0.9064, 0.0254, 0.609], ["O", 0.1565, 0.624, 0.4803], ["Al", 0.2729, 0.7143, 0.433], ["Al", 0.2974, 0.9037, 0.6697], ["O", 0.7283, 0.8822, 0.4983], ["Hf", 0.8178, 0.5563, 0.4664], ["Hf", 0.3046, 0.367, 0.7905], ["O", 0.1242, 0.0228, 0.2556], ["O", 0.141, 0.8739, 0.6819], ["O", 0.6868, 0.4358, 0.4221], ["O", 0.9784, 0.7933, 0.1926], ["O", 0.1544, 0.7722, 0.9578], ["O", 0.427, 0.1115, 0.4882], ["O", 0.9555, 0.4327, 0.8208], ["O", 0.8717, 0.8933, 0.0082], ["Hf", 0.4214, 0.2459, 0.3749], ["Al", 0.1872, 0.0557, 0.115], ["O", 0.8894, 0.2463, 0.7257], ["O", 0.0573, 0.216, 0.5533], ["O", 0.1954, 0.4369, 0.6573], ["O", 0.9767, 0.2236, 0.9446], ["O", 0.8368, 0.089, 0.1022], ["Hf", 0.0764, 0.0481, 0.6507], ["O", 0.7154, 0.6233, 0.9644], ["Al", 0.1973, 0.9361, 0.366], ["Al", 0.4409, 0.949, 0.4632], ["O", 0.6465, 0.6508, 0.4268], ["Hf", 0.6675, 0.4566, 0.0011], ["O", 0.0167, 0.001, 0.8212], ["Hf", 0.9513, 0.9664, 0.1865], ["O", 0.3267, 0.8418, 0.5169], ["O", 0.6932, 0.9503, 0.7391], ["O", 0.9461, 0.4851, 0.5919], ["O", 0.1845, 0.2081, 0.1098], ["Hf", 0.4735, 0.6224, 0.75], ["O", 0.7922, 0.9356, 0.2685], ["O", 0.1742, 0.5759, 0.218], ["Hf", 0.455, 0.9791, 0.1937], ["O", 0.1944, 0.4676, 0.9072], ["O", 0.0794, 0.6534, 0.7236], ["O", 0.4248, 0.2462, 0.7195], ["O", 0.3284, 0.639, 0.6621], ["Hf", 0.5342, 0.8953, 0.8133], ["O", 0.3158, 0.3927, 0.1529], ["O", 0.3472, 0.8725, 0.8181], ["Al", 0.1827, 0.5891, 0.6275], ["O", 0.0778, 0.4105, 0.0901], ["O", 0.9586, 0.5912, 0.1361], ["Hf", 0.7467, 0.1118, 0.2618], ["O", 0.2982, 0.6396, 0.0524], ["O", 0.523, 0.5764, 0.1009], ["O", 0.2425, 0.2585, 0.3479], ["Hf", 0.1329, 0.2971, 0.9626], ["O", 0.5487, 0.0413, 0.908], ["O", 0.798, 0.1061, 0.8805], ["Hf", 0.3285, 0.8039, 0.9868], ["O", 0.8726, 0.71, 0.3934]]}, "structure_after_r2scan": {"lattice_angstrom": [[11.209, 0.176, -0.363], [0.176, 11.547, -0.189], [-0.363, -0.189, 11.332]], "sites_fractional": [["O", 0.145, 0.2612, 0.7826], ["Al", 0.4061, 0.1196, 0.6388], ["O", 0.33, 0.2715, 0.9462], ["O", 0.6169, 0.0324, 0.1503], ["Hf", 0.0585, 0.8322, 0.7973], ["O", 0.5585, 0.3339, 0.0891], ["Hf", 0.0215, 0.3443, 0.6695], ["O", 0.6883, 0.3744, 0.8346], ["Hf", 0.3687, 0.554, 0.2002], ["O", 0.3439, 0.9695, 0.3274], ["O", 0.4797, 0.4275, 0.3078], ["Hf", 0.5339, 0.5286, 0.4592], ["O", 0.6387, 0.1982, 0.6443], ["Hf", 0.7764, 0.099, 0.698], ["O", 0.5662, 0.5273, 0.637], ["O", 0.0407, 0.3004, 0.2699], ["Hf", 0.7126, 0.8049, 0.3471], ["Hf", 0.6482, 0.3681, 0.2621], ["O", 0.7886, 0.6225, 0.6377], ["Hf", 0.9286, 0.5976, 0.7566], ["O", 0.8901, 0.7843, 0.7611], ["O", 0.3056, 0.9658, 0.0705], ["O", 0.9298, 0.0978, 0.3247], ["O", 0.4595, 0.6922, 0.9109], ["O", 0.4656, 0.8137, 0.117], ["Hf", 0.8463, 0.7125, 0.0649], ["O", 0.7029, 0.7401, 0.1688], ["O", 0.734, 0.485, 0.1791], ["Hf", 0.1152, 0.5744, 0.0385], ["O", 0.4661, 0.9724, 0.6375], ["O", 0.2669, 0.067, 0.6716], ["Hf", 0.5637, 0.3507, 0.6884], ["O", 0.6224, 0.845, 0.9565], ["O", 0.8256, 0.3844, 0.0143], ["O", 0.9409, 0.4981, 0.3466], ["O", 0.6093, 0.2093, 0.3354], ["O", 0.1755, 0.7815, 0.3472], ["Al", 0.579, 0.7133, 0.0492], ["Hf", 0.7358, 0.7947, 0.6533], ["O", 0.044, 0.0155, 0.0401], ["O", 0.4486, 0.4632, 0.805], ["Hf", 0.0378, 0.6551, 0.3107], ["Hf", 0.9122, 0.4074, 0.1855], ["O", 0.1356, 0.0172, 0.4707], ["Al", 0.1831, 0.3249, 0.2133], ["Al", 0.9574, 0.0823, 0.9274], ["Hf", 0.0812, 0.1666, 0.3776], ["O", 0.5709, 0.7548, 0.7033], ["O", 0.9697, 0.6475, 0.9354], ["O", 0.4801, 0.3595, 0.515], ["O", 0.4168, 0.165, 0.1943], ["Al", 0.8515, 0.3269, 0.868], ["O", 0.5546, 0.9122, 0.3551], ["O", 0.802, 0.2794, 0.2442], ["Hf", 0.7035, 0.0013, 0.9981], ["Al", 0.4114, 0.275, 0.0863], ["O", 0.3891, 0.6262, 0.3774], ["O", 0.9032, 0.0403, 0.5998], ["O", 0.1458, 0.6186, 0.4721], ["Al", 0.276, 0.7068, 0.4563], ["Al", 0.301, 0.9123, 0.6606], ["O", 0.7376, 0.8727, 0.511], ["Hf", 0.8268, 0.5592, 0.4664], ["Hf", 0.3022, 0.3668, 0.7962], ["O", 0.1269, 0.0128, 0.2487], ["O", 0.1435, 0.8812, 0.6589], ["O", 0.6966, 0.4402, 0.4276], ["O", 0.9804, 0.7875, 0.1949], ["O", 0.1546, 0.7971, 0.9393], ["O", 0.4273, 0.1155, 0.4846], ["O", 0.9505, 0.4352, 0.8182], ["O", 0.8514, 0.8817, 0.0273], ["Hf", 0.4318, 0.2474, 0.3758], ["Al", 0.1818, 0.0491, 0.1106], ["O", 0.878, 0.2497, 0.7238], ["O", 0.0545, 0.219, 0.5457], ["O", 0.1906, 0.4364, 0.6628], ["O", 0.9762, 0.2315, 0.9396], ["O", 0.8276, 0.0879, 0.1109], ["Hf", 0.0771, 0.0564, 0.6367], ["O", 0.7025, 0.6216, 0.9722], ["Al", 0.2035, 0.9273, 0.3649], ["Al", 0.4449, 0.9531, 0.4608], ["O", 0.6511, 0.655, 0.4287], ["Hf", 0.6583, 0.4582, 0.0067], ["O", 0.0303, 0.0108, 0.8081], ["Hf", 0.9477, 0.9595, 0.1822], ["O", 0.3316, 0.8498, 0.5122], ["O", 0.6968, 0.9457, 0.7397], ["O", 0.9608, 0.493, 0.5937], ["O", 0.1848, 0.2, 0.1058], ["Hf", 0.4618, 0.6301, 0.7431], ["O", 0.7995, 0.936, 0.2815], ["O", 0.1766, 0.5671, 0.2239], ["Hf", 0.4569, 0.9763, 0.194], ["O", 0.191, 0.4633, 0.9159], ["O", 0.0878, 0.6586, 0.7226], ["O", 0.4162, 0.2542, 0.712], ["O", 0.3203, 0.6434, 0.6253], ["Hf", 0.5346, 0.9106, 0.8081], ["O", 0.3139, 0.388, 0.153], ["O", 0.3541, 0.8651, 0.8055], ["Al", 0.1712, 0.5798, 0.618], ["O", 0.0768, 0.4057, 0.0921], ["O", 0.9544, 0.5832, 0.1446], ["Hf", 0.7507, 0.1113, 0.2671], ["O", 0.2806, 0.6504, 0.064], ["O", 0.5159, 0.5754, 0.1077], ["O", 0.2494, 0.2577, 0.347], ["Hf", 0.1375, 0.2975, 0.9627], ["O", 0.557, 0.0563, 0.8969], ["O", 0.8054, 0.0911, 0.8794], ["Hf", 0.3279, 0.7983, 0.9834], ["O", 0.8777, 0.7076, 0.3947]]}, "run_times": ["r²SCAN and HSE06 on the channel's crystal in our DFT code (8 atoms): 8 s on 16 vCPUs (Intel Xeon).", "melt, quench and vibrations of the glass with PET-MAD, 6 runs (114 atoms): 2,317 to 2,909 s each on 4 vCPUs (AMD EPYC).", "r²SCAN relaxation of the glass in our DFT code, 6 runs (114 atoms): 196 to 564 s each on 16 vCPUs (AMD EPYC, Intel Xeon).", "levels of the glass in our DFT code, once with HSE06 and twice with dielectric-dependent PBE0, 6 runs (114 atoms): 466 to 752 s each on 16 vCPUs (AMD EPYC).", "melt and quench of the insulator on the channel with PET-MAD, 10 runs (277 atoms): 1,115 to 5,587 s each on 16 vCPUs (AMD EPYC, Intel Xeon).", "r²SCAN relaxation of the stack in our DFT code, 10 runs (373 atoms): 176 to 544 s each on 16 vCPUs (AMD EPYC, Intel Xeon)."]}